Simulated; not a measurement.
{"formula": "TiSe2O5", "space_group": "C2/c", "property": "spin–orbit splittings at the band edges", "method": {"name": "r²SCAN with spin–orbit coupling", "program": "dft", "known_error": "In our tests on 11 semiconductors with no atom heavier than tellurium, r²SCAN's split-off energies were typically 5% under the measured ones (in Carrier and Wei, arXiv:cond-mat/0403409), while its gaps are usually too narrow, and its spin splittings have had only one test against measurement (Sakano et al., arXiv:1205.3005)."}, "notes": ["The bands, and so the gap, were made self-consistent with spin–orbit coupling, with no atom moved.", "The crystal has an inversion, which with time reversal keeps every level twofold, so no band's spins are split.", "Coordinates of k are in the reciprocal axes of the conventional cell.", "The remaining notes are on the crystal's structure and ground state.", "In our tests on oxides, the gap in r²SCAN with a U missed measured ones by 0.5 eV on average, and was about as often too wide as too narrow."], "structure": {"cell": {"a": 11.574, "b": 5.712, "c": 7.145, "beta": 110.08}, "sites": [["Ti", "4a", 0, 0, 0], ["Se", "8f", 0.1223, 0.4342, 0.3171], ["O", "4e", 0, 0.9068, 0.25], ["O", "8f", 0.1219, 0.2531, 0.5072], ["O", "8f", 0.1232, 0.2522, 0.1289]], "relaxed_in": "r²SCAN+U+rVV10 (U = 1.4 eV on Ti)", "starting_structure": "a calculated one from the Open Quantum Materials Database"}, "values": {"r²SCAN_gap_without_the_coupling_eV": 2.08, "r²SCAN_gap_with_the_coupling_eV": 2.08, "valence_top_at": "near k = (0.02, 0.4, −0.01)", "conduction_bottom_at": "zone-boundary point k = (0.5, 0.5, −0.5)", "valence_spin_splitting_meV": 0, "valence_spin_splitting_coefficient_α_eV_Å": 0, "conduction_spin_splitting_meV": 0, "conduction_spin_splitting_coefficient_α_eV_Å": 0}, "ground_state": {"method": "r²SCAN+U+rVV10", "program": "dft", "energy_above_hull_meV_per_atom": 69, "magnetic_order": "none"}, "notes_on_the_results": {"notes": ["Without the coupling, neither edge is a threefold level that lies clear of the other bands, so no split-off energy is given."]}, "run_times": {"this_property": ["r²SCAN single point (16 atoms, 48 k-points): 16 s on 4 vCPUs (Intel Xeon).", "r²SCAN single point (16 atoms, 200 k-points): 5 s on 16 vCPUs (AMD EPYC).", "r²SCAN single point with band energies (16 atoms, 48 k-points, bands at 89 k-points): 6 s on 16 vCPUs (AMD EPYC).", "r²SCAN single point with band energies (16 atoms, 48 k-points, bands at 32 k-points): 18 s on 4 vCPUs (Intel Xeon).", "r²SCAN+SOC single point with band energies (16 atoms, 48 k-points, with a search for the band edges over many further k-points): 16 s on 16 vCPUs (Intel Xeon).", "Together these used 9.5 vCPU-minutes."]}}